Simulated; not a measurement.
{"formula": "CsCaCl3", "space_group": "Pm-3m", "property": "relaxed structure and ground state", "method": {"name": "r²SCAN", "program": "ABINIT 10.8.3", "in_general": "The crystal is relaxed with density functional theory in ABINIT, a plane-wave PAW code, using r²SCAN, a meta-GGA functional, with spin. DFT starts from a learned potential's guess (PET-MAD or PET-OMat) where that lies near the starting structure, and from the starting structure too where the guess goes far. A few collinear magnetic orders are tried wherever a moment survives, and the relaxation keeps the starting symmetry unless such an order lowers it. All this is at 0 K, for perfectly ordered crystals, without zero-point energy, spin–orbit coupling, a Hubbard U or long-range dispersion forces. ABINIT's PAW files are the JTH set, which was made with PBE."}, "structure": {"cell": {"a": 5.416}, "sites": [["Cs", "1a", 0, 0, 0], ["Ca", "1b", 0.5, 0.5, 0.5], ["Cl", "3c", 0, 0.5, 0.5]], "relaxed_in": "r²SCAN", "starting_structure": "the ideal cubic perovskite, at the Materials Project's calculated volume", "before_relaxation": {"space_group": "Pm-3m", "cell": {"a": 5.418}, "sites": [["Cs", "1a", 0, 0, 0], ["Ca", "1b", 0.5, 0.5, 0.5], ["Cl", "3c", 0, 0.5, 0.5]]}}, "values": {"volume_Å3_per_atom": 31.77, "density_g_per_cm3": 2.92, "formation_energy_eV_per_atom": -2.621, "band_gap_eV": 6.15, "least_direct_gap_eV": 6.37, "magnetic_order": "none"}, "notes_on_the_results": {"notes": ["Relaxed CsCaCl₃: space group Pm-3m, 5 atoms in the primitive cell, 31.77 Å³ per atom, 2.92 g/cm³", "Neighbours: Cs has 12 Cl at 3.83 Å [CsCl₁₂ cuboctahedron]. Ca has 6 Cl at 2.71 Å [CaCl₆ octahedron]. Cl has 2 Ca at 2.71 Å (180° apart) and 4 Cs at 3.83 Å.", "Formation energy: −2.621 eV per atom, from bcc Cs (space group Im-3m), fcc Ca (space group Fm-3m) and Cl₂ molecules.", "Magnetism: no moments survive from a start with parallel spins.", "Band gap (r²SCAN): 6.15 eV, indirect, from R to Γ. The least direct gap is 6.37 eV, at Γ."]}, "run_times": {"this_calculation": ["The learned potential PET-MAD, first guess at the structure, which DFT may not use (5 atoms): 10 s on 4 vCPUs (AMD EPYC).", "ABINIT, r²SCAN single point, 2 runs (5 atoms): 54 s (128 k-points) and 70 s (32 k-points, spin-polarised, light settings) on 16 vCPUs (AMD EPYC).", "The learned potential PET-OMat, finite-difference Hessian to precondition DFT's relaxation (5 atoms): 13 s on 4 vCPUs (AMD EPYC).", "ABINIT, r²SCAN relaxation (5 atoms, 32 k-points, 3 steps): 1.9 min on 16 vCPUs (AMD EPYC).", "ABINIT, r²SCAN single point with band energies (5 atoms, 54 k-points, bands at 46 k-points): 88 s on 16 vCPUs (AMD EPYC).", "Together these used 89 vCPU-minutes."]}}